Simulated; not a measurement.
{"formula": "Sr2PtIrO6", "space_group": "C2/m", "property": "electronic permittivity and Born charges", "method": {"name": "HSE06 perturbation theory, with the ions held, on the structure from r²SCAN, in its magnetic order", "program": "dft", "known_error": "In our tests of HSE06 on 15 magnetic insulators, beside four in which it gave no value or didn't finish, the electronic permittivity was typically 6% from the measured one, and no crystal's mean error was much over 10%, except in two compounds of Eu, whose values were 20 and 51% too high, but no tested crystal had a moment on a 4d or 5d metal."}, "notes": ["The indices and the reflectance, at normal incidence, hold well below the gap and above the vibrations, and the polarisability is by Clausius and Mossotti's relation. A single permittivity is a mean over directions, and the single index and the reflectance follow from the mean electronic permittivity. The principal indices are listed lowest first, and the birefringence is their spread.", "Tensors have x along a and y in the plane of a and b, and a Born tensor is that of the atom at its site's listed position, with a row for each direction of the field. An element's sites are numbered in the structure's order.", "The structure's stability wasn't tested in HSE06.", "The remaining notes are on the crystal's structure and ground state.", "The ground state's two gaps alone don't show whether spin–orbit coupling has inverted the bands.", "With spin–orbit coupling a gap in r²SCAN is usually too narrow, unless the bands are inverted, so it needn't be nearer the real one than the gap without.", "The magnetic orders were compared without spin–orbit coupling, which is strong on Ir, and can change which is lowest.", "r²SCAN can choose the wrong magnetic order, or give one to a crystal that really has none."], "caution": "Some of these results are doubtful; see the notes after them.", "structure": {"cell": {"a": 10.709, "b": 5.384, "c": 4.956, "beta": 108.01}, "sites": [["Sr", "4i", 0.2282, 0, 0.713], ["Pt", "2a", 0, 0, 0], ["Ir", "2d", 0, 0.5, 0.5], ["O", "4i", 0.3302, 0, 0.2305], ["O", "8j", 0.0747, 0.2473, 0.3046]], "relaxed_in": "r²SCAN", "starting_structure": "a calculated one from the Alexandria database"}, "values": {"electronic_permittivity": 9.71, "refractive_index": 3.12, "principal_refractive_indices": [2.35, 3.396, 3.476], "birefringence": 1.126, "reflectance_below_the_gap": 0.264, "electronic_polarisability_Å3_per_formula_unit": 24.1, "electronic_permittivity_tensor": [[6.23, 0, -2.04], [0, 11.5, 0], [-2.04, 0, 11.4]], "born_charges_e": [{"site": "Sr", "mean": 2.72, "tensor": [[3.41, 0, 0.51], [0, 2.36, 0], [0.18, 0, 2.39]]}, {"site": "Pt", "mean": 0.37, "tensor": [[-0.64, 0, 1.14], [0, 0.68, 0], [0.28, 0, 1.09]]}, {"site": "Ir", "mean": 8.23, "tensor": [[7.41, 0, -0.78], [0, 10.0, 0], [-4.51, 0, 7.27]]}, {"site": "O1", "mean": -2.35, "tensor": [[-2.71, 0, -1.09], [0, -1.62, 0], [-1.23, 0, -2.72]]}, {"site": "O2", "mean": -2.34, "tensor": [[-2.04, 0.58, 0.2], [1.5, -3.04, -1.05], [1.58, -1.39, -1.93]]}]}, "ground_state": {"method": "r²SCAN", "program": "dft", "energy_above_hull_meV_per_atom": 35, "magnetic_order": "antiferromagnetic"}, "notes_on_the_results": {"notes": ["Where the gap without exact exchange is narrow or closed, as it is here, HSE06's electronic permittivity can be far off.", "Spin–orbit coupling may invert the bands, and these values, which leave it out, could then be far off.", "The remaining notes are on the crystal's structure and ground state.", "Without a U, the gap in r²SCAN of a compound with moments on an open d shell can be several times too narrow."]}, "run_times": {"this_property": ["HSE06 single point (20 atoms, 30 k-points, spin-polarised): 97 s on 16 vCPUs (Intel Xeon).", "HSE06 DFPT permittivity and Born charges with their ground state (20 atoms, 30 k-points, further k-points of its own for the field's response, spin-polarised): 20 min on 32 vCPUs (Intel Xeon).", "Together these used 11 vCPU-hours."]}}